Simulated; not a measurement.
{"fragment": "Al", "formula": "Al", "covered_by": "Al*, 23 in the cell, or 15.7 a nm²", "face": "θ-CuAl₂(001)", "about": "Part of a network of reactions for the thermal atomic layer deposition of CuAl2 on itself. The slab was cut from the crystal at rev-vdW-DF2's lattice (a = 6.044, c = 4.870 Å), and is 7.1 Å thick, with its lowest 55% of atoms held and Al outermost. In rev-vdW-DF2 it had the lowest surface energy of 29 endings of 9 low-index faces that aren't polar, each in its smallest cell, at chemical potentials midway between those of the film's equilibria with its two neighbouring solids. In rev-vdW-DF2's tests of this slab with Cl, CO and an adatom, a finer k-mesh than the energies' moved an energy of adsorption by up to 0.07 eV (5.8%), a wider cell (where the site was the same) by 0.02 eV (1.8%), and more held layers by 0.10 eV (8.0%), where the percentages are of those energies' mean size. The film is taken to be this form of the crystal, though it may grow in another, or be amorphous.", "method": "Plane-wave PAW DFT in our DFT code. rev-vdW-DF2 made the structures and vibrations, from starts that learned potentials proposed, and r²SCAN+rVV10, optB88-vdW and RPBE are single points on those structures. optB88-vdW is close kin to rev-vdW-DF2, so their agreement shows little. RPBE has no dispersion, so it binds large fragments too weakly, to the slab and to each other. A star marks what is adsorbed. Energies are electronic, with no zero-point energy unless they say so. PET-MAD ran with D3 dispersion. The slab is Al64Cu24, with its lowest 48 atoms held, in a cell of 1.46 nm² by 25 Å, with a dipole correction. Its k-mesh is 3×3 for structures and 3×3 for energies, which are extrapolated from a Gaussian smearing of 0.2 eV. Each energy had a search for lower electronic states. rev-vdW-DF2's also tested for a magnet, and the other methods have spin only where it found one. In a bond or a structure the slab's atoms are marked (s) and the layer's (l), and z is from the slab's highest atom under the layer alone. Atoms count as bonded within 1.22 times the sum of their covalent radii plus 0.1 Å, and hollows of different stacking aren't told apart. Wavenumbers are with the slab held still, so by the reduced mass the stretch of a bond to one of its atoms is too low, by up to about half where that atom is much the lighter. The layer is held still too, so the stretch of a heavy atom's bond to one of its light atoms can be several times too low. The layer serves as the surface. Its atoms stay near their places in the lowest arrangement found in which all touch the slab, and none of the slab's moves by over about 1.8 Å. Each energy is taken against that layer alone. Whatever the equation names is added to the whole layer. Whether such a layer would form, or last at a process's temperature, isn't tested here.", "the_layer_alone_in_rev-vdW-DF2": {"copies_by_their_bonds": {"Al to 4 Al and 1 Cu": 7, "Al to 1 Al": 6, "Al to 2 Al": 5, "Al to 3 Al": 3, "no bond to the slab": 2}, "contacts_of_bonding_length_between_copies": {"Al–Al": 59}}, "known_errors": ["Against 9 binding energies of H, O and small molecules on Ru, Rh and Ir, derived from measurements, the mean absolute error was 0.33 eV (29% of the mean size) in rev-vdW-DF2, 0.49 (43%) in r²SCAN+rVV10, 0.33 (29%) in optB88-vdW and 0.29 (25%) in RPBE. In rev-vdW-DF2, all of them were too strong. RPBE's error is mostly that of NH₃ and two alkanes, which it binds too weakly or not at all. In rev-vdW-DF2, 7 differences between them of over 0.2 eV (0.61 on average) were 25% off, and 100% had the right sign. So rev-vdW-DF2 missed our pass mark (0.2 eV and 25%, with differences under 50% off and 85% right in sign). Trends between faces are barely tested. No measured case had a halogen, a precursor or a large ligand, or was on Mo or a compound.", "That check is of clean faces. Among spectators only two values were checked, water's binding among O on Ru and CO's barrier to burning among O on Rh (with 0.44 of a layer, against the measured 0.5), and the mean absolute error was 0.18 eV (20% of the mean size) in rev-vdW-DF2, 0.33 (37%) in r²SCAN+rVV10, 0.18 (21%) in optB88-vdW and 0.27 (30%) in RPBE. These are too few for a pass.", "A lower arrangement may exist. A fragment that is no step's reactant has seldom had such a start.", "Of 161 random states and tops on covered faces, a search twice as long from another seed found one lower by over 0.1 eV for 29 (18%), by 1.12 eV at most, and only a higher one for 25. It found one for 1 of the 2 that had none.", "In 14 random cases with no spin in the narrower cells, VASP's r²SCAN+rVV10 gave the saddles' heights over their two ends within 0.008 eV of this program's on average (1.0% of their mean size), and 0.04 eV at worst."], "search": "The learned potential PET-MAD relaxed 32 starts. Another learned potential relaxed the lowest again, with more starts. DFT relaxed 5 of the proposed structures.", "reaction": "Al(solid) → Al*", "its_energy_eV": {"covered": {"rev-vdW-DF2": 0.18, "r²SCAN+rVV10": 0.23, "optB88-vdW": 0.14, "RPBE": 0.16, "range": "0.09 eV, 51% of their mean size (0.09 eV without RPBE)", "signs": "agree"}, "clean": {"rev-vdW-DF2": 0.06, "r²SCAN+rVV10": 0.16, "optB88-vdW": 0.0, "RPBE": 0.04}}, "rise_from_the_clean_face_eV": {"rev-vdW-DF2": 0.12, "r²SCAN+rVV10": 0.07, "optB88-vdW": 0.14, "RPBE": 0.12, "range": "0.07 eV, 62% of their mean size (0.07 eV without RPBE)", "signs": "agree"}, "in_rev-vdW-DF2": {"bonded": "Al to 6 Al", "bonded_on_the_clean_face": "Al to 4 Al and 1 Cu", "bonds_to_the_slab_Å": {"Al1–Al(l)": [2.66, 2.7, 2.77, 2.77, 2.83, 2.93]}, "bader_charge_e": -0.03, "work_function_eV": {"the_layer_alone": 4.32, "with_it": 4.29}, "wavenumbers_cm-1": "138 159 248", "structure_Å": "Al1 0.00 0.00 3.26; Al(l) -2.72 0.44 2.60; Al(l) -1.22 -2.00 2.00; Al(l) 0.41 2.65 3.60; Al(l) -0.72 1.73 1.23; Al(l) 1.69 -1.51 1.41; Al(l) 2.16 1.21 2.00"}, "doubts": ["Some of these results are doubtful; see the notes after them."], "notes_on_the_results": {"doubts": ["Al* moves distant atoms of the slab or the layer by up to 0.49 Å, so its energy may include a change of the face itself."]}, "run_times": ["a search for a fragment's layers with the learned potential PET-MAD (116 atoms): 3,541 s on 16 vCPUs (AMD EPYC).", "anneals by molecular dynamics, and relaxations with a learned potential, and not DFT (111 atoms): 121 s on one shared H100.", "relaxations with a learned potential, and not DFT, 2 runs (111 to 112 atoms): 2 to 8 s each on one shared H100.", "rev-vdW-DF2 relaxation of a slab in our DFT code, 13 runs (111 to 112 atoms): 81 to 272 s each on 16 vCPUs (AMD EPYC, Intel Xeon).", "rev-vdW-DF2 single point on a slab in our DFT code, with a search for lower electronic states, 4 runs (111 to 112 atoms): 129 to 787 s each on 16 vCPUs (AMD EPYC, Intel Xeon).", "a search for a fragment's poses with the learned potential PET-MAD (112 atoms): 141 s on 16 vCPUs (AMD EPYC).", "r²SCAN+rVV10 single point on a slab in our DFT code, with a search for lower electronic states, 2 runs (111 to 112 atoms): 105 to 148 s each on 16 vCPUs (AMD EPYC).", "optB88-vdW single point on a slab in our DFT code, with a search for lower electronic states, 2 runs (111 to 112 atoms): 70 to 83 s each on 16 vCPUs (AMD EPYC, Intel Xeon).", "RPBE single point on a slab in our DFT code, with a search for lower electronic states, 2 runs (111 to 112 atoms): 45 to 87 s each on 16 vCPUs (AMD EPYC, Intel Xeon).", "rev-vdW-DF2 force constants of an adsorbate by finite differences in our DFT code (112 atoms): 300 s on 16 vCPUs (Intel Xeon)."]}